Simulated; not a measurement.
{"formula": "BaCoF4", "space_group": "Cc", "property": "band gap", "method": {"name": "HSE06, without phonons or spin–orbit coupling", "program": "dft", "known_error": "In our tests on 44 magnetic insulators of 3d metals, HSE06 missed the measured gap, mostly an edge of absorption, by 0.7 eV on average, and was usually too wide."}, "notes": ["Whether the gap is direct is judged in the zone of the magnetic cell, which is twice as large as the crystal's primitive cell and folds its bands.", "Excitations within a partly filled d shell can absorb light far below this gap.", "The remaining notes are on the crystal's structure and ground state.", "r²SCAN+U can choose the wrong magnetic order, or give one to a crystal that really has none.", "With a U, an order of the d orbitals can distort a crystal far more than it really does."], "structure": {"cell": {"a": 4.199, "b": 14.545, "c": 5.872, "beta": 90.09}, "sites": [["Ba", "4a", 0, 0.1463, 0], ["Co", "4a", 0.0032, 0.412, 0.9576], ["F", "4a", 0, 0.3335, 0.2348], ["F", "4a", 0.0028, 0.0781, 0.4491], ["F", "4a", 0.0071, 0.4714, 0.6395], ["F", "4a", 0.4976, 0.2004, 0.2587]], "relaxed_in": "r²SCAN+U (U = 2.3 eV on Co)", "starting_structure": "a measured one from the Crystallography Open Database"}, "values": {"band_gap_eV": 5.14, "gap_type": "direct", "least_direct_gap_eV": 5.14, "sizes_of_the_largest_moments_within_atomic_spheres_μB": {"Co": 2.62}}, "measured": ["Measured on BaCoF4 (Cmc21): ordered moment 3.4 μB (for Co, 4.7 K).", "Measured on BaCoF4 (phase not stated): ordered moment 3.4 μB (for Co, 4.7 K, neutron diffraction)."], "ground_state": {"method": "r²SCAN+U", "program": "dft", "energy_above_hull_meV_per_atom": 1, "band_gap_eV": 3.96, "magnetic_order": "antiferromagnetic"}, "notes_on_the_results": {"notes": ["The remaining notes are on the crystal's structure and ground state.", "The crystal's structure is within 0.1 Å of space group Cmc2_1.", "The crystal's relaxation began in space group Cmc2_1 with 12 atoms in the primitive cell, and didn't keep that symmetry."]}, "run_times": {"this_property": ["HSE06 single point with band energies (24 atoms, 18 k-points, bands at 3 k-points, spin-polarised): 8.0 min on 16 vCPUs (AMD EPYC)."]}}